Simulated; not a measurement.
{"material": "amorphous SiO₂/largely crystalline HfO₂ with an oxide layer of 75% Mg and 25% Pr", "family": "dipole layers between amorphous silica and largely crystalline hafnia", "design": {"dopant": "Mg", "codopant": "Pr", "share": 25}, "added_cations_1e14_per_cm2": {"Mg": 5.44, "Pr": 1.81}, "method": "Learned potentials made this structure. NEP89 quenched the two films, and PET-MAD relaxed them, and then, with every mass set to 25 u, melted the middle of the stack at 5000 K, held it at 3200 K for 4.5 ps, cooled it to 1400 K in 9 ps and then to 100 K, and relaxed it. r²SCAN in our DFT code at 500 eV (PAW, Γ point, dipole correction) then relaxed it for up to 12 steps, towards 0.12 eV/Å. Atoms tagged 0 stayed where the potentials put them, and those tagged 2 moved as one body. The undoped stacks' and crystalline oxides' values were calculated beforehand in our DFT code, with the same PAW files. A threshold shift is the vacuum step of a blank, which is the same stack with a layer of HfO₂, less this stack's. The learned potential is poor for open 4f shells, so it melted La in place of Pr, and only the DFT relaxation tells the two apart. There Pr is trivalent, with its 4f electrons held in the core, so their levels are left out of the gap.", "check_against_measurements": "This method missed its check: for six elements, differences between mean shifts were 0.32 V off, where 0.25 was allowed and predicting no change gives 0.44. That supports a large change's direction, and not its size. The other quantities are unchecked. No measured shift was compared for Pr.", "limits": "There is no silicon channel, gate metal or fixed charge, and the layer was put at the interface by hand. The potentials have no explicit long-range electrostatics. PET-MAD's energies favour large dipoles more than r²SCAN's do, so it probably exaggerates differences between layers. The slab's free faces can set its gap. The melt's height is fixed by an assumed volume for each oxide, which the added thickness mostly repeats.", "note": "This is one small glass. Its step scatters from glass to glass by 0.6 to 1.2 V, depending on the layer, so only the mean of many is a prediction. A state's shares are as our DFT code divides it among the atoms, and another division would give other shares.", "caution": "Some of these results are doubtful; see the notes after them.", "zero_of_the_shifts": "The blank only adds HfO₂ to HfO₂, which should shift nothing, yet its vacuum step lies 0.26 ± 0.05 V from that of the stack with no layer, for an unknown cause. So the zero of these shifts is unsure by about that much, and those from the blank were mostly more negative than the measured ones.", "threshold_shift_of_all_cells_V": {"mean": -0.412, "standard_error": 0.072, "cells": 128, "mean_from_the_stack_with_no_layer": -0.147}, "r2SCAN": {"vacuum_step_hafnia_less_silica_eV": -2.079, "slab_gap_eV": 3.636, "highest_filled_state_shares": {"O": 0.95, "Si": 0.04, "Hf": 0.0, "Pr": 0.0, "Mg": 0.02}, "lowest_empty_state_shares": {"O": 0.39, "Si": 0.0, "Hf": 0.61, "Pr": 0.0, "Mg": 0.0}, "threshold_shift_V": 0.849, "largest_force_left_eV_per_angstrom": 0.076, "dopants": {"Mg": {"effective_coordination_number": 4.16, "oxygen_bond_angstrom": 2.028, "share_of_its_oxygens_on_Si": 0.55, "share_of_its_oxygens_on_Hf": 0.6}, "Pr": {"effective_coordination_number": 5.07, "oxygen_bond_angstrom": 2.386, "share_of_its_oxygens_on_Si": 0.6, "share_of_its_oxygens_on_Hf": 0.5}}, "Si_O_Si_bridges": 42, "oxygens_on_one_Si": 12, "O_O_bonds": 0}, "structure_from_the_learned_potentials": {"cell_angstrom": [10.5, 10.5, 28.0], "elements": "O Si O O Si Si O O O O O Si O Si O Si O O Si O O O O Si Si O Si O Si O Si O O O Si Si O O Si O O O Si O Si O Si Si Si O O O Si Si O O O Si O O O O O O O Si O O O O O O O O O Hf Hf O O O O O O O O Hf O O O O O O O Hf O O O O O O Hf Hf O O O O Hf O Hf Hf O O O Hf Hf O O O O Hf O O O Hf O Hf O O O Hf Hf Hf O Hf O Hf O Hf Hf Hf Hf O O Hf O O Pr O O Mg O O O O Mg Mg Mg Mg Pr Mg O", "tags": "10000011001001100010110110111100101010111001000100110000111000100000101021221112222212211222121221111221111112211112122111212222222222111122111111111111111111111", "positions_angstrom": [[8.458, 9.375, 9.533], [5.124, 1.172, 6.121], [5.323, 3.706, 8.459], [8.865, 1.651, 5.824], [7.66, 2.62, 6.343], [10.136, 1.412, 6.794], [7.85, 1.963, 12.158], [5.639, 1.289, 12.911], [8.237, 4.099, 6.09], [4.528, 6.225, 8.465], [8.032, 7.879, 11.65], [8.641, 9.618, 7.951], [7.549, 8.554, 5.099], [10.441, 2.8, 14.458], [1.05, 1.725, 14.999], [0.167, 6.698, 8.485], [8.772, 8.165, 7.249], [3.753, 8.69, 8.926], [2.897, 10.086, 9.358], [9.89, 0.076, 7.672], [10.19, 4.295, 10.021], [1.531, 9.724, 13.254], [0.75, 8.021, 7.689], [8.871, 7.076, 12.795], [0.778, 8.65, 14.165], [2.434, 0.303, 7.985], [7.315, 8.778, 10.527], [8.078, 6.967, 14.165], [2.9, 2.4, 10.436], [3.393, 3.921, 9.851], [5.025, 7.752, 8.51], [9.002, 6.321, 5.281], [6.16, 1.885, 10.208], [10.246, 2.674, 7.823], [9.428, 1.552, 11.868], [6.013, 2.256, 8.656], [9.642, 0.034, 12.165], [3.163, 4.462, 7.062], [10.47, 2.816, 9.434], [2.814, 2.44, 12.081], [6.637, 10.028, 11.321], [3.552, 1.296, 5.741], [1.809, 5.321, 6.76], [10.235, 0.091, 17.192], [9.44, 5.14, 6.309], [1.423, 5.681, 8.312], [2.34, 0.419, 6.375], [10.48, 5.53, 11.018], [8.935, 7.883, 5.64], [7.305, 10.165, 7.226], [1.725, 9.587, 10.26], [10.32, 2.602, 12.801], [4.047, 4.688, 8.454], [1.264, 8.144, 6.14], [5.156, 1.198, 7.759], [0.493, 4.634, 6.039], [6.215, 7.965, 9.637], [6.519, 1.129, 11.593], [9.501, 1.845, 10.267], [9.471, 5.82, 7.786], [0.996, 1.225, 5.969], [10.416, 8.448, 5.236], [9.256, 5.636, 12.114], [2.024, 6.709, 5.893], [6.22, 2.295, 5.631], [6.49, 9.203, 6.178], [7.465, 2.416, 7.947], [5.609, 8.139, 7.034], [10.363, 6.902, 10.059], [2.268, 9.375, 5.852], [1.446, 2.314, 9.762], [5.518, 10.246, 5.444], [4.197, 5.121, 22.851], [0.108, 5.163, 19.319], [6.682, 10.37, 21.083], [8.157, 3.37, 22.47], [9.43, 6.748, 18.677], [5.483, 8.416, 19.269], [3.138, 5.602, 15.404], [1.432, 3.367, 21.084], [4.2, 8.619, 22.847], [6.679, 3.371, 21.087], [9.404, 3.379, 20.883], [4.2, 1.62, 22.848], [5.271, 7.171, 17.039], [5.567, 5.121, 21.378], [4.157, 10.372, 20.89], [7.129, 9.816, 15.602], [7.432, 0.108, 18.205], [1.432, 6.867, 21.086], [1.757, 1.615, 22.898], [9.452, 1.622, 22.836], [5.172, 2.594, 18.187], [0.318, 5.117, 21.369], [5.286, 5.094, 19.167], [7.011, 8.621, 22.899], [1.756, 5.115, 22.899], [2.961, 2.836, 16.689], [2.616, 7.935, 17.96], [2.317, 1.827, 18.934], [1.269, 1.547, 17.222], [0.322, 8.616, 21.367], [4.153, 6.872, 20.892], [8.137, 5.172, 18.556], [0.395, 3.487, 17.281], [8.936, 2.57, 15.039], [4.456, 1.447, 16.391], [4.898, 8.223, 14.525], [6.529, 4.147, 17.759], [0.322, 1.616, 21.366], [7.012, 1.619, 22.897], [10.223, 1.615, 19.211], [10.441, 8.615, 19.083], [6.339, 9.023, 17.506], [3.466, 3.377, 18.838], [1.757, 8.618, 22.898], [3.897, 0.491, 14.713], [6.681, 6.87, 21.088], [1.434, 10.368, 21.081], [1.525, 5.09, 16.546], [2.209, 10.336, 16.751], [6.298, 4.887, 15.97], [9.45, 5.122, 22.843], [9.517, 3.51, 18.759], [9.452, 8.618, 22.839], [8.158, 6.868, 22.471], [4.152, 3.375, 20.893], [9.405, 6.871, 20.882], [7.01, 5.12, 22.901], [2.902, 3.366, 22.477], [8.158, 10.368, 22.468], [5.569, 1.619, 21.376], [9.408, 10.371, 20.882], [2.904, 10.366, 22.474], [4.778, 10.136, 17.071], [5.001, 6.326, 15.099], [1.906, 8.046, 15.207], [4.124, 6.927, 18.688], [2.904, 6.866, 22.477], [5.57, 8.62, 21.376], [9.231, 10.335, 18.838], [6.16, 2.078, 15.658], [7.986, 2.743, 17.739], [1.003, 8.738, 17.046], [8.24, 8.001, 17.554], [0.256, 6.614, 17.082], [6.817, 3.458, 13.955], [1.4, 5.513, 11.729], [0.728, 4.268, 14.729], [5.688, 10.108, 14.136], [3.614, 0.947, 10.085], [2.793, 5.17, 18.197], [10.387, 7.821, 12.988], [10.187, 8.943, 15.321], [3.529, 9.193, 15.637], [2.363, 0.958, 13.533], [0.449, 9.314, 11.546], [7.867, 1.217, 16.289], [2.729, 4.546, 13.145], [8.399, 8.325, 15.493], [5.081, 5.048, 13.526]]}, "structure_after_r2SCAN": {"cell_angstrom": [10.5, 10.5, 28.0], "elements": "O Si O O Si Si O O O O O Si O Si O Si O O Si O O O O Si Si O Si O Si O Si O O O Si Si O O Si O O O Si O Si O Si Si Si O O O Si Si O O O Si O O O O O O O Si O O O O O O O O O Hf Hf O O O O O O O O Hf O O O O O O O Hf O O O O O O Hf Hf O O O O Hf O Hf Hf O O O Hf Hf O O O O Hf O O O Hf O Hf O O O Hf Hf Hf O Hf O Hf O Hf Hf Hf Hf O O Hf O O Pr O O Mg O O O O Mg Mg Mg Mg Pr Mg O", "tags": "10000011001001100010110110111100101010111001000100110000111000100000101021221112222212211222121221111221111112211112122111212222222222111122111111111111111111111", "positions_angstrom": [[8.427, 9.39, 9.535], [5.124, 1.172, 6.121], [5.323, 3.706, 8.459], [8.865, 1.651, 5.824], [7.66, 2.62, 6.343], [10.136, 1.412, 6.794], [7.776, 1.906, 12.131], [5.519, 1.334, 12.842], [8.237, 4.099, 6.09], [4.528, 6.225, 8.465], [7.922, 7.85, 11.612], [8.641, 9.618, 7.951], [7.549, 8.554, 5.099], [10.231, 2.827, 14.294], [0.799, 1.733, 14.868], [0.167, 6.698, 8.485], [8.772, 8.165, 7.249], [3.753, 8.69, 8.926], [2.879, 10.067, 9.351], [9.89, 0.076, 7.672], [10.119, 4.282, 9.984], [1.387, 9.641, 13.18], [0.75, 8.021, 7.689], [8.726, 7.004, 12.732], [0.565, 8.596, 14.057], [2.434, 0.303, 7.985], [7.267, 8.787, 10.502], [7.911, 6.901, 14.087], [2.853, 2.374, 10.41], [3.363, 3.888, 9.829], [5.025, 7.752, 8.51], [9.002, 6.321, 5.281], [6.122, 1.891, 10.198], [10.246, 2.674, 7.823], [9.331, 1.487, 11.775], [6.013, 2.256, 8.656], [9.554, -0.033, 12.06], [3.163, 4.462, 7.062], [10.419, 2.799, 9.426], [2.724, 2.402, 12.051], [6.545, 10.013, 11.304], [3.552, 1.296, 5.741], [1.809, 5.321, 6.76], [9.861, 0.159, 16.963], [9.44, 5.14, 6.309], [1.423, 5.681, 8.312], [2.34, 0.419, 6.375], [10.366, 5.525, 10.975], [8.935, 7.883, 5.64], [7.305, 10.165, 7.226], [1.703, 9.571, 10.25], [10.241, 2.554, 12.654], [4.047, 4.688, 8.454], [1.264, 8.144, 6.14], [5.156, 1.198, 7.759], [0.493, 4.634, 6.039], [6.197, 7.955, 9.624], [6.439, 1.112, 11.565], [9.407, 1.814, 10.19], [9.471, 5.82, 7.786], [0.996, 1.225, 5.969], [10.416, 8.448, 5.236], [9.106, 5.579, 12.031], [2.024, 6.709, 5.893], [6.22, 2.295, 5.631], [6.49, 9.203, 6.178], [7.465, 2.416, 7.947], [5.609, 8.139, 7.034], [10.285, 6.92, 10.038], [2.268, 9.375, 5.852], [1.383, 2.285, 9.78], [5.518, 10.246, 5.444], [3.807, 5.134, 22.624], [-0.233, 5.19, 19.106], [6.291, 10.383, 20.857], [7.766, 3.383, 22.244], [9.073, 6.744, 18.455], [5.144, 8.42, 19.058], [2.912, 5.571, 15.221], [1.041, 3.38, 20.858], [3.809, 8.632, 22.621], [6.288, 3.384, 20.861], [9.014, 3.392, 20.656], [3.809, 1.633, 22.621], [4.946, 7.176, 16.834], [5.176, 5.134, 21.151], [3.767, 10.385, 20.664], [6.848, 9.837, 15.4], [7.076, 0.111, 18.021], [1.042, 6.88, 20.86], [1.367, 1.628, 22.671], [9.061, 1.635, 22.61], [4.884, 2.543, 18.05], [-0.072, 5.13, 21.143], [4.951, 5.071, 18.93], [6.621, 8.634, 22.672], [1.366, 5.128, 22.673], [2.715, 2.806, 16.504], [2.277, 7.921, 17.819], [1.997, 1.855, 18.746], [0.966, 1.553, 17.032], [-0.069, 8.629, 21.141], [3.763, 6.885, 20.666], [7.808, 5.158, 18.321], [0.129, 3.525, 17.072], [8.71, 2.642, 14.831], [4.201, 1.433, 16.226], [4.634, 8.224, 14.333], [6.235, 4.085, 17.539], [-0.068, 1.629, 21.14], [6.622, 1.632, 22.671], [9.902, 1.626, 19.001], [10.092, 8.632, 18.875], [6.01, 9.015, 17.309], [3.165, 3.384, 18.595], [1.367, 8.631, 22.672], [3.653, 0.5, 14.534], [6.29, 6.883, 20.862], [1.044, 10.38, 20.855], [1.226, 5.172, 16.332], [1.884, 10.328, 16.575], [6.048, 4.9, 15.783], [9.06, 5.135, 22.617], [9.226, 3.519, 18.525], [9.062, 8.632, 22.612], [7.767, 6.881, 22.245], [3.762, 3.388, 20.666], [9.014, 6.884, 20.656], [6.62, 5.133, 22.674], [2.512, 3.379, 22.25], [7.768, 10.381, 22.242], [5.179, 1.632, 21.15], [9.017, 10.384, 20.656], [2.514, 10.379, 22.247], [4.449, 10.095, 16.863], [4.753, 6.32, 14.902], [1.634, 7.947, 15.131], [3.804, 6.912, 18.476], [2.513, 6.879, 22.25], [5.18, 8.633, 21.149], [8.881, 10.346, 18.609], [5.9, 2.143, 15.553], [7.714, 2.716, 17.528], [0.697, 8.749, 16.914], [7.917, 8.04, 17.356], [-0.099, 6.632, 16.884], [6.59, 3.442, 13.803], [1.283, 5.565, 11.668], [0.508, 4.287, 14.541], [5.42, 10.084, 13.951], [3.589, 0.93, 10.084], [2.464, 5.182, 17.978], [10.23, 7.741, 12.894], [9.943, 8.965, 15.155], [3.222, 9.197, 15.417], [2.092, 0.939, 13.398], [0.34, 9.203, 11.42], [7.614, 1.203, 16.082], [2.569, 4.488, 13.042], [8.14, 8.368, 15.322], [4.871, 5.04, 13.338]]}, "notes_on_the_results": {"known_limit": "Where our DFT code holds a lanthanide's 4f shell in the core, it uses pslibrary's PAW files with an added f projector. That projector was set by agreement with VASP, so a repeat in VASP isn't wholly independent. "}, "run_times": ["melt and quench of 2 cells with the learned potential PET-MAD, 64 runs (161 atoms): 2,188 to 4,863 s each on 4 vCPUs (AMD EPYC, Intel Xeon).", "r²SCAN relaxation in our DFT code, 128 runs (161 atoms): 121 to 919 s each on 16 vCPUs (AMD EPYC, Intel Xeon).", "HSE06 single point in our DFT code, 4 runs (161 atoms): 596 to 662 s each on 16 vCPUs (AMD EPYC)."]}